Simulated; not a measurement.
{"film": "amorphous Ga–Zn oxide (Ga:Zn = 2:1)", "defect": "one added H", "method": "Plane-wave PAW DFT in VASP 6.6.1, with the potentials In_d, Ga_d_GW, Zn, O and H, at 450 eV, in a periodic amorphous cell of about 72 metal atoms, made self-consistent at the one k-point (¼, ¼, ¼). Each run begins with a rough one in PBEsol, which in a charged cell gives a BRMIX warning, as it starts from neutral atoms. Every run is a single point at a structure that r²SCAN relaxed in our DFT code, in a cell that a learned potential had quenched. A defect's structure is a minimum from a search about one site. It needn't be the lowest there, nor its charge the stable one. The cell has one defect for about 100 O, and a uniform background cancels any charge. Its O are matched to the perfect film's by the least movement, which also names any vacant site, and a distance from the defect is from the nearest of that site and its H. r²SCAN and LAK are meta-GGAs, and HSE06 is a screened hybrid. A quadrupole coupling, as NMR sees it, is C_Q = eQV_zz/h, where V_zz is the largest principal value in size of the electric field gradient at the nucleus, with the atoms at rest and no spin. η is that tensor's asymmetry, from 0 to 1, and near 1 the sign of C_Q means little. Q is 2.85783 for ²H, −25.58 for ¹⁷O, 772 for ¹¹⁵In, 107 for ⁷¹Ga and 122 for ⁶⁷Zn, in mb (Pyykkö, Mol. Phys. 116, 1328, 2018), the last good to 8%. The cores are frozen, so their polarisation is left out. The atoms described are any H, any hydroxyl's O, the nearest metal to any H on metal and, where electrons are trapped, the nearby metal or pair of metals whose spheres gain most s electrons in r²SCAN. Beside an H, those must also match the metals that hold the electrons in our DFT code. If that leaves no O or no metal, the most changed one is added, which is that within 4 Å whose 1s level the defect moves most, up or down. In, Ga and Zn count as bonded to O within 2.65, 2.35 and 2.5 Å, and to H within 2.45, 2.2 and 2.25, and H to O within 1.3.", "film's_making": "The film is modelled by 8 cubic, periodic and stoichiometric cells of 168 atoms, with no surface and no hydrogen of their own. A learned potential cooled each from a melt, at 10 K/ps from 1,900 to 700 K, at no pressure. r²SCAN relaxed the cells to zero pressure, though a cube keeps a shear stress of about 1 GPa, and aged them: it put a vacancy (neutral, and +2) or a proton at each O, or a hydride beside each metal atom, relaxed, undid that and relaxed again, and kept any form that was over 0.04 eV lower with no O–O or metal–metal bond. A wider search can still find lower ones. A sputtered or ALD film isn't made so, and its structure may differ.", "known_errors": "Against PySCF's r²SCAN with all electrons in 11 small molecules, the gradients at In, Ga and Zn were on average 10 to 12% too small with the usual potentials, and 2 to 4% with semicore ones, which free the next s and p shells. With either they were about 4% too small at O, and 3% too large at H. In four cells of amorphous InGaZnO₄, semicore potentials raised In's by 10%, Ga's by 9% and Zn's by 4%. No value here is corrected for that. In five defects' cells with the usual potentials, a cutoff of 600 eV or four k-points moved an element's in r²SCAN by under 1% on average. No larger cell was tried, and no second code has repeated a film.", "lab_check": "Against seven measured couplings of Zn, Ga and O in crystalline oxides and hydroxides, r²SCAN's median miss was 20%, which misses our bar of 15%, LAK's 20% and HSE06's 18%. r²SCAN's were 20 to 26% too small at three Ga, 43% at the one Zn, and up to 17% too large at three O. With semicore potentials, which we tried afterwards, its median miss was 18%. We found none at In or H, or in a film.", "series": "Quadrupole couplings: added H atoms in amorphous Ga–Zn oxide (Ga:Zn = 2:1)", "cell": {"name": "cell 5, site 118", "atoms_with_no_defect": "Ga48 Zn24 O96", "side_Å": 12.79, "film's_density_g/cm³": 5.08}, "charge": "−1", "hydrogen_is": "a hydroxyl", "atoms_within_4_Å_of_the_defect_or_described_below,_by_their_numbers_in_this_cell,_xyz_in_Å": "H 168: 0.00 0.00 0.00; O 119: 0.67 -0.53 0.49; O 109: -1.25 0.91 -1.06; Ga 36: 1.20 -2.05 -0.51; O 118: -0.69 1.83 1.51; Zn 71: 0.11 -0.81 2.37; Zn 53: 2.24 1.18 -0.33; Zn 68: -1.04 -0.72 -2.26; Ga 29: -2.24 1.41 0.54; O 94: 0.84 -1.38 -2.19; Ga 1: -0.30 2.33 -1.77; O 108: 0.98 2.74 -0.53; O 154: -2.83 -0.32 1.01; Ga 24: 2.13 0.02 -2.38; O 160: -2.34 -1.89 -1.44; O 102: 0.14 -2.74 2.08; O 162: 0.13 -3.56 -0.53; O 148: 1.25 0.35 3.42; Zn 54: 0.46 3.48 1.17; O 153: 0.93 1.82 -3.12; O 83: -1.56 -0.29 3.40; O 147: 3.32 1.43 1.21; Ga 33: -1.52 1.58 3.13; Ga 22: -3.61 -1.25 -0.32; O 76: 2.95 -2.56 -0.23", "about_this_form": ["A wider search in r²SCAN has since found a lower form at this site and charge.", "Its H is bonded as at charge +1, and metals nearby trap the two further electrons. Except in Ga-rich films with no In, such forms nearly always lie over their site's form at +1 in HSE06, even with the Fermi level at the conduction edge.", "The film doesn't go back once this defect is undone, so its changes include a lasting rearrangement."], "nuclei": [{"nucleus": "²H of atom 168", "is": "a hydroxyl's H", "neighbours_(and_how_many_O_each_metal_has)": "nearest O at 0.987 and 1.87 Å; its O has Ga at 1.90 Å (4 O), Zn at 1.98 Å (4 O), Zn at 2.46 Å (3 O)", "C_Q_MHz": {"r²SCAN": 0.227, "LAK": 0.225, "HSE06": 0.228}, "η": {"r²SCAN": 0.05, "LAK": 0.05, "HSE06": 0.05}}, {"nucleus": "¹⁷O of atom 119", "is": "a hydroxyl's O", "neighbours_(and_how_many_O_each_metal_has)": "Ga at 1.90 Å (4 O), Zn at 1.98 Å (4 O), Zn at 2.46 Å (3 O); H at 0.987 Å", "from_the_defect_Å": 0.99, "in_the_perfect_film": "Ga at 1.81 Å (4 O), Zn at 1.92 Å (4 O), Zn at 1.96 Å (4 O)", "moved_from_there_Å": 0.14, "in_the_perfect_film_in_r²SCAN": {"C_Q_MHz": 5.07, "η": 0.76}, "C_Q_MHz": {"r²SCAN": -5.4, "LAK": -5.66, "HSE06": -5.48}, "η": {"r²SCAN": 0.68, "LAK": 0.61, "HSE06": 0.71}}, {"nucleus": "⁷¹Ga of atom 24", "is": "a metal with a share of the trapped electrons", "neighbours": "O at 1.84, 1.91 and 2.28 Å; nearest metal Zn at 2.36 Å", "from_the_defect_Å": 3.2, "in_the_perfect_film": "O at 1.82, 1.84, 1.87 and 1.91 Å; nearest metal Ga at 2.93 Å", "moved_from_there_Å": 2.29, "s_electrons_gained_in_r²SCAN": 0.19, "in_the_perfect_film_in_r²SCAN": {"C_Q_MHz": 21.7, "η": 0.5}, "C_Q_MHz": {"r²SCAN": 42.8, "LAK": 43.6, "HSE06": 44.2}, "η": {"r²SCAN": 0.83, "LAK": 0.86, "HSE06": 0.85}}, {"nucleus": "⁶⁷Zn of atom 53", "is": "a metal with a share of the trapped electrons", "neighbours": "O at 1.90, 2.01 and 2.46 Å; nearest metal Ga at 2.36 Å", "from_the_defect_Å": 2.55, "in_the_perfect_film": "O at 1.92, 1.93, 1.99 and 2.24 Å; nearest metal Zn at 2.91 Å", "moved_from_there_Å": 1.17, "s_electrons_gained_in_r²SCAN": 0.1, "in_the_perfect_film_in_r²SCAN": {"C_Q_MHz": 38.4, "η": 0.5}, "C_Q_MHz": {"r²SCAN": 38.7, "LAK": 39.6, "HSE06": 40.0}, "η": {"r²SCAN": 0.61, "LAK": 0.62, "HSE06": 0.64}}], "other_atoms_within_4_Å": {"columns": "the atom (and its neighbours), its distance from the defect in Å, C_Q in MHz in the perfect film in r²SCAN, the same here in r²SCAN, LAK and HSE06, and η here in r²SCAN", "rows": ["O 109 (Ga2Zn) 1.87 6.08 5.14 4.82 5.31 0.20", "Ga 36 (4 O) 2.43 16.4 12.2 12.2 12.4 0.85", "O 118 (Ga2Zn, was Ga2Zn2) 2.47 2.68 4.20 3.93 4.34 0.21", "Zn 71 (4 O) 2.51 24.9 23.7 24.1 23.8 0.69", "Zn 68 (4 O) 2.59 -15.5 -15.7 -15.8 -16.3 0.77", "Ga 29 (5 O) 2.70 9.0 -10.0 -10.1 -10.4 0.59", "O 94 (Ga2Zn) 2.72 4.71 3.79 3.51 3.93 0.35", "Ga 1 (4 O) 2.94 10.9 15.3 15.3 15.7 0.76", "O 108 (GaZn2) 2.96 3.61 4.87 4.67 4.95 0.53", "O 154 (Ga3) 3.03 5.82 5.72 5.35 5.93 0.25", "O 160 (Ga2Zn) 3.33 5.46 5.32 4.95 5.52 0.20", "O 102 (Ga2Zn) 3.44 5.41 5.27 4.92 5.43 0.58", "O 162 (Ga3) 3.61 6.11 6.14 5.75 6.35 0.37", "O 148 (Ga2Zn) 3.66 5.10 5.26 4.91 5.42 0.47", "Zn 54 (5 O, was 6 O) 3.70 -22.7 23.9 24.4 24.0 0.70", "O 153 (Ga3Zn, was Ga2Zn) 3.73 5.19 3.26 3.14 3.39 0.24", "O 83 (Ga3Zn) 3.75 -2.69 -2.49 -2.39 -2.59 0.52", "O 147 (GaZn2) 3.81 5.40 5.04 4.72 5.18 0.82", "Ga 33 (4 O) 3.82 -16.9 -18.1 -18.0 -18.9 0.34", "Ga 22 (4 O) 3.83 20.3 18.3 18.3 18.7 0.28", "O 76 (Ga2Zn) 3.91 5.10 5.49 5.15 5.64 0.66"]}, "run_times": ["r²SCAN ground state, with core levels and field gradients, in VASP, 2 runs (168 to 169 atoms): 568 to 681 s each on 16 vCPUs (AMD EPYC).", "LAK ground state, with core levels and field gradients, in VASP (169 atoms): 628 s on 16 vCPUs (AMD EPYC).", "HSE06 ground state, with core levels and field gradients, in VASP (169 atoms): 2,560 s on 16 vCPUs (AMD EPYC)."]}